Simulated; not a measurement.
{"formula": "ScFe3C", "space_group": "Pm-3m", "property": "electric field gradients and quadrupole couplings", "method": {"name": "r²SCAN", "program": "dft", "known_error": "In our tests on 74 crystals, none a known magnet or with a U, 83 quadrupole couplings lay typically 10% from the measured ones, but small ones can be far off, and in four salts with nearly degenerate d orbitals Fe's Mössbauer splittings were mostly 1.6 to 3 times too large."}, "notes": ["The gradients are for atoms at rest. Vzz is the tensor's principal value of largest size. A coupling is the size of eQVzz/h, for the isotope's tabulated quadrupole moment Q (Stone, IAEA, INDC(NDS)-0833, 2021).", "The gradients are those of the magnetic state, whose order, uneven filling of the orbitals or slight distortion can give a site a gradient or an asymmetry that the structure's symmetry forbids. Where it makes a site's atoms differ, the largest is given. An NQR line leaves out the hyperfine field of that order, which would split it.", "The remaining notes are on the crystal's structure and ground state.", "r²SCAN puts the magnetic metals Cr, Fe and Co too low in energy beside many of their compounds, so one that has been made can seem unstable, most of all where that element is among its competing phases.", "A non-collinear magnetic order, of which none was calculated, may be lower.", "r²SCAN can give a metal moments that are too large, or that the real one lacks, and can choose the wrong order."], "caution": "Some of these results are doubtful; see the notes after them.", "structure": {"cell": {"a": 3.915}, "sites": [["Sc", "1a", 0, 0, 0], ["Fe", "3c", 0, 0.5, 0.5], ["C", "1b", 0.5, 0.5, 0.5]], "relaxed_in": "r²SCAN", "starting_structure": "a calculated one from the Alexandria database"}, "values": {"sites": {"Sc": {"Vzz_1e21_V_per_m2": -0.88, "asymmetry": 0.0, "isotope": "45Sc", "quadrupole_coupling_size_MHz": 4.68, "highest_NQR_line_MHz": 1.0}, "Fe": {"Vzz_1e21_V_per_m2": -4.7, "asymmetry": 0.48, "Vzz_axis": "towards a neighbouring C"}, "C": {"Vzz_1e21_V_per_m2": 0.12, "asymmetry": 0.0}}}, "ground_state": {"method": "r²SCAN", "program": "dft", "energy_above_hull_meV_per_atom": 243, "magnetic_order": "antiferromagnetic", "kind_of_order_is_decided_in_this_method": false}, "notes_on_the_results": {"notes": ["By Löwdin's projections, Fe's d orbitals hold 6.79 electrons, and dxy + dx²−y² − (dxz + dyz)/2 − dz² is +0.24, with z along the axis of Vzz. These counts move charge from anions to cations, so they compare only between sites with like neighbours, and to about 0.03 electron. A positive imbalance makes Vzz more positive, but uneven p orbitals, which aren't counted, often outweigh it.", "At Sc and C, a coarser mesh of k-points may change the gradient by up to a quarter, or by 0.04 × 10²¹ V/m² where it is small.", "The remaining notes are on the crystal's structure and ground state.", "The magnetic order is undecided, since the lowest states are too close to rank with confidence.", "In its magnetic order, a distortion strains the crystal by up to 2.5%, which is averaged out in the structure that is given."]}, "run_times": {"this_property": ["r²SCAN single point with electric field gradients, 2 runs (10 atoms, spin-polarised): 43 s (12×12×12 k-mesh) and 78 s (15×15×15 k-mesh) on 16 vCPUs (AMD EPYC).", "r²SCAN single point (10 atoms, 9×9×9 k-mesh, spin-polarised): 24 s on 16 vCPUs (AMD EPYC).", "Together these used 39 vCPU-minutes."]}}